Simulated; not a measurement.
{"series": "Ions by the loss of SiH3 from M(SiH3)(CO)3, in the gas", "what_changes": "the central atom, M", "about": "These values are gathered from the members' own records, and the series may have further members that aren't given here. A pair of members is compared in the methods that have both. The methods disagree on it if two put it in opposite orders, each by more than any stated margin, and it's otherwise too close to tell if one is within that margin. Signs are counted likewise. A percentage is null where the mean size is within the margin. Agreement between methods doesn't show that they're right.", "quantities": [{"quantity": "the threshold at 0 K of dissociative attachment, with the electron on what is lost, in eV", "methods_and_checks": ["A threshold is the least energy that an electron has to bring for the parts at rest, with no barrier or resonance calculated, and a negative one means that the step gives out energy. Single points in PySCF, in a triple-zeta basis with diffuse functions (quadruple zeta for CCSD(T)), on ωB97X-D3(BJ) structures, with a shared spin–orbit shift and, unless the value is vertical, zero-point energy. A member may never have been made. Each ion has the lowest form that any start reached. Other isomers weren't searched for, and may lie lower. Thresholds of attachment aren't checked against measurements."], "members": [{"member": "e⁻ + Co(SiH3)(CO)3 → Co(CO)3 + SiH3⁻", "note": "Co(SiH3)(CO)3 has 1 further Co–H contact at a bonding distance (1.79 Å). ωB97M-V is 0.78 eV from CCSD(T) for this value, so the main value is unsure. CCSD(T) is unsure, since its triples move it by 0.74 eV for this value. Its own record has more doubts.", "ωB97M-V": 0.54, "PBE0-D3(BJ)": 0.64, "r²SCAN-D4": 1.04, "B2GP-PLYP-D3(BJ)": 2.89, "CCSD(T)": 1.32}, {"member": "e⁻ + Rh(SiH3)(CO)3 → Rh(CO)3 + SiH3⁻", "ωB97M-V": 1.47, "PBE0-D3(BJ)": 1.47, "r²SCAN-D4": 1.43, "B2GP-PLYP-D3(BJ)": 1.71, "CCSD(T)": 1.55}, {"member": "e⁻ + Ir(SiH3)(CO)3 → Ir(CO)3 + SiH3⁻", "ωB97M-V": 1.79, "PBE0-D3(BJ)": 1.76, "r²SCAN-D4": 1.68, "B2GP-PLYP-D3(BJ)": 2.0, "CCSD(T)": 1.82}], "agreement": {"margin": 0.05, "all methods": {"on_each_member's_sign": {"agree": 3, "disagree": 0}, "on_each_pair's_order": {"agree": 1, "disagree": 2}}, "PBE0-D3(BJ) against ωB97M-V": {"on_each_member's_sign": {"agree": 3, "disagree": 0}, "on_each_pair's_order": {"agree": 3, "disagree": 0}, "mean_difference": 0.0233, "mean_absolute_difference_as_percent_of_the_mean_size": 3.4, "mean_absolute_difference_in_changes_between_members_as_percent_of_their_mean_size": 10.4}, "r²SCAN-D4 against ωB97M-V": {"on_each_member's_sign": {"agree": 3, "disagree": 0}, "on_each_pair's_order": {"agree": 3, "disagree": 0}, "mean_difference": 0.117, "mean_absolute_difference_as_percent_of_the_mean_size": 17.1, "mean_absolute_difference_in_changes_between_members_as_percent_of_their_mean_size": 48.8}, "B2GP-PLYP-D3(BJ) against ωB97M-V": {"on_each_member's_sign": {"agree": 3, "disagree": 0}, "on_each_pair's_order": {"agree": 1, "disagree": 2}, "mean_difference": 0.933, "mean_absolute_difference_as_percent_of_the_mean_size": 73.7, "mean_absolute_difference_in_changes_between_members_as_percent_of_their_mean_size": 171.2}, "CCSD(T) against ωB97M-V": {"on_each_member's_sign": {"agree": 3, "disagree": 0}, "on_each_pair's_order": {"agree": 3, "disagree": 0}, "mean_difference": 0.297, "mean_absolute_difference_as_percent_of_the_mean_size": 23.4, "mean_absolute_difference_in_changes_between_members_as_percent_of_their_mean_size": 60.0}}}, {"quantity": "the threshold at 0 K of dissociative ionisation, in eV", "methods_and_checks": ["A threshold is the least energy that an electron has to bring for the parts at rest, with no barrier or resonance calculated, and a negative one means that the step gives out energy. Single points in PySCF, in a triple-zeta basis with diffuse functions (quadruple zeta for CCSD(T)), on ωB97X-D3(BJ) structures, with a shared spin–orbit shift and, unless the value is vertical, zero-point energy. A member may never have been made. Each ion has the lowest form that any start reached. Other isomers weren't searched for, and may lie lower. The check that follows covers only the members that are marked as within it. On 16 measured thresholds of dissociative ionisation (of halomethanes, three hydrides and three carbonyls), ωB97M-V is off by a mean of 0.25 eV (2.1%), which passes the limit of 3% that was set beforehand, as do its trends."], "members": [{"member": "e⁻ + Co(SiH3)(CO)3 → Co(CO)3⁺ + SiH3 + 2 e⁻", "note": "Co(SiH3)(CO)3 has 1 further Co–H contact at a bonding distance (1.79 Å). ωB97M-V is 1.15 eV from CCSD(T) for this value, so the main value is unsure. CCSD(T) is unsure, since its triples move it by 1.56 eV for this value. Its own record has more doubts.", "ωB97M-V": 8.85, "PBE0-D3(BJ)": 9.17, "r²SCAN-D4": 10.12, "B2GP-PLYP-D3(BJ)": 11.13, "CCSD(T)": 10.0}, {"member": "e⁻ + Rh(SiH3)(CO)3 → Rh(CO)3⁺ + SiH3 + 2 e⁻", "ωB97M-V": 10.19, "PBE0-D3(BJ)": 10.3, "r²SCAN-D4": 10.43, "B2GP-PLYP-D3(BJ)": 10.57, "CCSD(T)": 10.33}, {"member": "e⁻ + Ir(SiH3)(CO)3 → Ir(CO)3⁺ + SiH3 + 2 e⁻", "ωB97M-V": 10.77, "PBE0-D3(BJ)": 10.85, "r²SCAN-D4": 10.9, "B2GP-PLYP-D3(BJ)": 10.99, "CCSD(T)": 10.79}], "agreement": {"margin": 0.05, "all methods": {"on_each_member's_sign": {"agree": 3, "disagree": 0}, "on_each_pair's_order": {"agree": 1, "disagree": 2}}, "PBE0-D3(BJ) against ωB97M-V": {"on_each_member's_sign": {"agree": 3, "disagree": 0}, "on_each_pair's_order": {"agree": 3, "disagree": 0}, "mean_difference": 0.17, "mean_absolute_difference_as_percent_of_the_mean_size": 1.7, "mean_absolute_difference_in_changes_between_members_as_percent_of_their_mean_size": 12.5}, "r²SCAN-D4 against ωB97M-V": {"on_each_member's_sign": {"agree": 3, "disagree": 0}, "on_each_pair's_order": {"agree": 3, "disagree": 0}, "mean_difference": 0.547, "mean_absolute_difference_as_percent_of_the_mean_size": 5.5, "mean_absolute_difference_in_changes_between_members_as_percent_of_their_mean_size": 59.4}, "B2GP-PLYP-D3(BJ) against ωB97M-V": {"on_each_member's_sign": {"agree": 3, "disagree": 0}, "on_each_pair's_order": {"agree": 1, "disagree": 2}, "mean_difference": 0.96, "mean_absolute_difference_as_percent_of_the_mean_size": 9.7, "mean_absolute_difference_in_changes_between_members_as_percent_of_their_mean_size": 107.3}, "CCSD(T) against ωB97M-V": {"on_each_member's_sign": {"agree": 3, "disagree": 0}, "on_each_pair's_order": {"agree": 3, "disagree": 0}, "mean_difference": 0.437, "mean_absolute_difference_as_percent_of_the_mean_size": 4.4, "mean_absolute_difference_in_changes_between_members_as_percent_of_their_mean_size": 58.9}}}, {"quantity": "the threshold at 0 K of dissociative attachment, with the electron on what remains, in eV", "methods_and_checks": ["A threshold is the least energy that an electron has to bring for the parts at rest, with no barrier or resonance calculated, and a negative one means that the step gives out energy. Single points in PySCF, in a triple-zeta basis with diffuse functions (quadruple zeta for CCSD(T)), on ωB97X-D3(BJ) structures, with a shared spin–orbit shift and, unless the value is vertical, zero-point energy. A member may never have been made. Each ion has the lowest form that any start reached. Other isomers weren't searched for, and may lie lower. Thresholds of attachment aren't checked against measurements."], "members": [{"member": "e⁻ + Co(SiH3)(CO)3 → Co(CO)3⁻ + SiH3", "note": "Co(SiH3)(CO)3 has 1 further Co–H contact at a bonding distance (1.79 Å). The double hybrid lies 1.04 eV outside the other functionals' range for this value. Either side may be wrong, as where one determinant describes a species badly.", "ωB97M-V": 0.71, "PBE0-D3(BJ)": 0.43, "r²SCAN-D4": 0.2, "B2GP-PLYP-D3(BJ)": -0.84, "CCSD(T)": 0.48}, {"member": "e⁻ + Rh(SiH3)(CO)3 → Rh(CO)3⁻ + SiH3", "ωB97M-V": 0.76, "PBE0-D3(BJ)": 0.47, "r²SCAN-D4": 0.18, "B2GP-PLYP-D3(BJ)": 0.26, "CCSD(T)": 0.54}, {"member": "e⁻ + Ir(SiH3)(CO)3 → Ir(CO)3⁻ + SiH3", "ωB97M-V": 0.8, "PBE0-D3(BJ)": 0.49, "r²SCAN-D4": 0.23, "B2GP-PLYP-D3(BJ)": 0.46, "CCSD(T)": 0.59}], "agreement": {"margin": 0.05, "all methods": {"on_each_member's_sign": {"agree": 2, "disagree": 1}, "on_each_pair's_order": {"agree": 0, "disagree": 0, "too_close_to_tell": 3}}, "PBE0-D3(BJ) against ωB97M-V": {"on_each_member's_sign": {"agree": 3, "disagree": 0}, "on_each_pair's_order": {"agree": 1, "disagree": 0, "too_close_to_tell": 2}, "mean_difference": -0.293, "mean_absolute_difference_as_percent_of_the_mean_size": 38.8, "mean_absolute_difference_in_changes_between_members_as_percent_of_their_mean_size": 33.3}, "r²SCAN-D4 against ωB97M-V": {"on_each_member's_sign": {"agree": 3, "disagree": 0}, "on_each_pair's_order": {"agree": 0, "disagree": 0, "too_close_to_tell": 3}, "mean_difference": -0.553, "mean_absolute_difference_as_percent_of_the_mean_size": 73.1, "mean_absolute_difference_in_changes_between_members_as_percent_of_their_mean_size": 77.8}, "B2GP-PLYP-D3(BJ) against ωB97M-V": {"on_each_member's_sign": {"agree": 2, "disagree": 1}, "on_each_pair's_order": {"agree": 1, "disagree": 0, "too_close_to_tell": 2}, "mean_difference": -0.797, "mean_absolute_difference_as_percent_of_the_mean_size": 105.3, "mean_absolute_difference_in_changes_between_members_as_percent_of_their_mean_size": 1344.4}, "CCSD(T) against ωB97M-V": {"on_each_member's_sign": {"agree": 3, "disagree": 0}, "on_each_pair's_order": {"agree": 1, "disagree": 0, "too_close_to_tell": 2}, "mean_difference": -0.22, "mean_absolute_difference_as_percent_of_the_mean_size": 29.1, "mean_absolute_difference_in_changes_between_members_as_percent_of_their_mean_size": 22.2}}}]}